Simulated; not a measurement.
{"formula": "Li3CuHf2Se6", "space_group": "C2/m", "property": "spin–orbit splittings at the band edges", "method": {"name": "r²SCAN with spin–orbit coupling", "program": "dft", "known_error": "In our tests on 11 semiconductors with no atom heavier than tellurium, r²SCAN's split-off energies were typically 5% under the measured ones (in Carrier and Wei, arXiv:cond-mat/0403409), while its gaps are usually too narrow, and its spin splittings have had only one test against measurement (Sakano et al., arXiv:1205.3005)."}, "notes": ["The bands, and so the gap, were made self-consistent with spin–orbit coupling, with no atom moved.", "The crystal has an inversion, which with time reversal keeps every level twofold, so no band's spins are split.", "Coordinates of k are in the reciprocal axes of the conventional cell.", "The remaining notes are on the crystal's structure and ground state.", "r²SCAN puts Cu's and Ag's filled d levels too high, so such a compound's gap is typically 0.6 to 1.1 eV too narrow, and can close."], "values": {"r²SCAN_gap_without_the_coupling_eV": 0.68, "r²SCAN_gap_with_the_coupling_eV": 0.68, "valence_top_at": "zone-boundary point k = (0, 1, 0)", "conduction_bottom_at": "zone-boundary point k = (0, 1, 0)", "valence_spin_splitting_meV": 0, "valence_spin_splitting_coefficient_α_eV_Å": 0, "conduction_spin_splitting_meV": 0, "conduction_spin_splitting_coefficient_α_eV_Å": 0}, "structure": {"cell": {"a": 6.618, "b": 11.451, "c": 6.754, "beta": 109.15}, "sites": [["Li", "2a", 0, 0, 0], ["Li", "4g", 0, 0.3315, 0], ["Cu", "2d", 0, 0.5, 0.5], ["Hf", "4h", 0, 0.1667, 0.5], ["Se", "4i", 0.2406, 0, 0.7421], ["Se", "8j", 0.2493, 0.3308, 0.7392]], "relaxed_in": "r²SCAN", "starting_structure": "a calculated one from the Alexandria database"}, "ground_state": {"method": "r²SCAN", "program": "dft", "energy_above_hull_meV_per_atom": 59, "magnetic_order": "none"}, "notes_on_the_results": {"notes": ["Without the coupling, neither edge is a threefold level that lies clear of the other bands, so no split-off energy is given."]}, "run_times": {"this_property": ["r²SCAN+SOC single point with band energies (12 atoms, 4×4×4 k-mesh, with a search for the band edges over many further k-points): 31 s on 16 vCPUs (Intel Xeon)."]}}